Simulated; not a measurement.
{"formula": "BaTe", "space_group": "Fm-3m", "property": "relaxed structure and ground state", "method": {"name": "rVV10", "program": "VASP 6.6.1", "in_general": "The crystal is relaxed with density functional theory in VASP, a plane-wave PAW code, using rVV10, a nonlocal van der Waals functional, with spin. DFT starts from a learned potential's guess (PET-MAD or PET-OMat) where that lies near the starting structure, and from the starting structure too where the guess goes far. A few collinear magnetic orders are tried wherever a moment survives, and the relaxation keeps the starting symmetry unless such an order lowers it. All this is at 0 K, for perfectly ordered crystals, without zero-point energy, spin–orbit coupling or a Hubbard U. VASP gives the energies, forces and stresses, and our own optimiser moves the atoms and the cell, with the stress corrected for the finite cutoff.", "caveats": ["Spin–orbit coupling, which is left out, may narrow this gap. In our tests on 257 tellurides, pooled over methods from PBE and r²SCAN to hybrids and G₀W₀, it took 0.2 eV off the gap in the median, and up to 0.6."]}, "structure": {"cell": {"a": 7.063}, "sites": [["Ba", "4a", 0, 0, 0], ["Te", "4b", 0.5, 0.5, 0.5]], "relaxed_in": "rVV10", "starting_structure": "a measured one from the Crystallography Open Database", "before_relaxation": {"space_group": "Fm-3m", "cell": {"a": 6.986}, "sites": [["Ba", "4a", 0, 0, 0], ["Te", "4b", 0.5, 0.5, 0.5]]}}, "values": {"volume_Å3_per_atom": 44.04, "density_g_per_cm3": 4.99, "formation_energy_eV_per_atom": -1.823, "band_gap_eV": 1.5, "least_direct_gap_eV": 1.86, "magnetic_order": "none"}, "measured": ["Measured at an unlisted temperature: a = 6.986 Å (Wyckoff, Crystal Structures, volume 1, 1963; COD 9008602). The relaxed volume is 3.3% larger."], "notes_on_the_results": {"notes": ["Relaxed BaTe: space group Fm-3m, 2 atoms in the primitive cell, 44.04 Å³ per atom, 4.99 g/cm³", "Neighbours: Ba has 6 Te at 3.53 Å [BaTe₆ octahedron]. Te has 6 Ba at 3.53 Å.", "Formation energy: −1.823 eV per atom, from bcc Ba (space group Im-3m) and trigonal Te (space group P3_121).", "Magnetism: no moments survive from a start with parallel spins.", "Band gap (rVV10): 1.50 eV, indirect, from Γ to X. The least direct gap is 1.86 eV, at X. Spin–orbit coupling, which is left out, may narrow this gap. In our tests on 257 tellurides, pooled over methods from PBE and r²SCAN to hybrids and G₀W₀, it took 0.2 eV off the gap in the median, and up to 0.6."]}, "run_times": {"this_calculation": ["VASP, rVV10 single point (2 atoms, 4×4×4 k-mesh, spin-polarised, light settings): 18 s on 16 vCPUs (AMD EPYC).", "The learned potential PET-OMat, finite-difference Hessian to precondition DFT's relaxation, 2 runs (2 atoms): 6 to 8 s each on 4 vCPUs (AMD EPYC).", "VASP, rVV10 relaxation, 2 runs (2 atoms, 3 steps): 34 s (6×6×6 k-mesh) and 40 s (4×4×4 k-mesh) on 16 vCPUs (Intel Xeon).", "VASP, rVV10 single point with band energies (2 atoms, 5×5×5 k-mesh, bands at 65 k-points): 29 s on 16 vCPUs (Intel Xeon).", "Together these used 33 vCPU-minutes."]}}